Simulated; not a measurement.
{"formula": "CsLiGaI3", "space_group": "P2_1/m", "property": "Bader charges", "method": {"name": "r²SCAN+rVV10, with Bader's analysis of the density", "program": "our DFT code", "known_error": "In our tests on over 100 crystals, our DFT code's and VASP's mean charges of an element differed by 0.01 e in the median, and by about 0.3 e at most, in perchlorates, where our DFT code's match a calculation with all the electrons."}, "notes": ["Sites are numbered by element in the order of the structure's list, and are given only where an element's atoms differ by 0.05 e or more.", "A Bader charge is not an oxidation state: in a salt it's usually smaller, and in an alloy it also counts how the atoms share the space.", "Our own script averages the atoms' charges, and gives any maximum of the density on a bond between two like atoms of a non-metal or metalloid to those atoms.", "The values leave out spin–orbit coupling.", "The remaining notes are on the crystal's structure and ground state.", "The gap of a halide in r²SCAN+rVV10 is typically 25 to 35% too narrow, by our tests."], "structure": {"cell": {"a": 10.098, "b": 4.78, "c": 10.742, "beta": 108.05}, "sites": [["Cs", "2e", 0.2083, 0.25, 0.2449], ["Li", "2e", 0.0986, 0.25, 0.6178], ["Ga", "2e", 0.6634, 0.25, 0.1242], ["I", "2e", 0.1046, 0.25, 0.8716], ["I", "2e", 0.5316, 0.25, 0.8234], ["I", "2e", 0.8129, 0.25, 0.47]], "relaxed_in": "r²SCAN+rVV10", "starting_structure": "a calculated one from the Alexandria database"}, "values": {"mean_charges_e": {"Cs": 0.82, "Li": 0.89, "Ga": 0.55, "I": -0.75}, "charges_of_unlike_sites_e": {"I1": -0.76, "I2": -0.64, "I3": -0.86}, "mean_basin_volumes_Å3": {"Cs": 40.2, "Li": 4.2, "Ga": 25.1, "I": 54.8}}, "ground_state": {"method": "r²SCAN+rVV10", "program": "our DFT code", "energy_above_hull_meV_per_atom": 96, "magnetic_order": "none"}, "notes_on_the_results": {"notes": ["The basins leave out 5% of the cell, where the density is under 0.001 electrons per bohr³."]}, "run_times": {"this_property": ["Our DFT code, r²SCAN+rVV10 single point with Bader charges (12 atoms, 80 k-points): 17 s on 16 vCPUs (Intel Xeon)."]}}